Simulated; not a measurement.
{"formula": "Sc10Ge4N3", "space_group": "I4/mmm", "property": "relaxed structure and formation energy", "method": {"name": "r²SCAN", "program": "dft", "known_error": "On alloys and other crystals with few anions or none in our tests, it missed measured formation enthalpies by 0.05 eV per atom and volumes by 1.5% on average. Its competing phases and elements may have used one too. Put on one zero, their energies agreed within 0.13 meV per atom in nine of ten, but about one magnetic run in fifty ended in another state."}, "notes": ["The hull is built from a list of measured and predicted phases of these elements, in the same method. Most of those were relaxed by a learned potential and then loosely by DFT, which in a few left the potential's cell as it was.", "In our tests the cohesive energies of 22 transition metals missed by 0.4 eV per atom on average, and a compound carries its elements' errors in proportion.", "The states at the Fermi level are averaged over about 0.1 eV.", "A label such as Sc1 counts that element's sites, in the structure's order.", "The formation energy is relative to hcp Sc (ferromagnetic in r²SCAN, unlike the real metal; the moments lower it by about 40 meV per atom), diamond Ge and N₂ molecules.", "Our list of phases has no other structure of this formula, so none was compared."], "structure": {"cell": {"a": 4.313, "c": 31.459}, "sites": [["Sc", "4c", 0, 0.5, 0], ["Sc", "4e", 0, 0, 0.0693], ["Sc", "4e", 0, 0, 0.2113], ["Sc", "8g", 0, 0.5, 0.1385], ["Ge", "4e", 0, 0, 0.2998], ["Ge", "4e", 0, 0, 0.4313], ["N", "2a", 0, 0, 0], ["N", "4e", 0, 0, 0.1392]], "relaxed_in": "r²SCAN", "before_relaxation": {"source": "a guess, made by putting other elements into a known structure and scaling its cell", "space_group": "I4/mmm", "cell": {"a": 4.355, "c": 32.221}, "sites": [["Sc", "4c", 0, 0.5, 0], ["Sc", "4e", 0, 0, 0.0679], ["Sc", "4e", 0, 0, 0.2041], ["Sc", "8g", 0, 0.5, 0.136], ["Ge", "4e", 0, 0, 0.2967], ["Ge", "4e", 0, 0, 0.4319], ["N", "2a", 0, 0, 0], ["N", "4e", 0, 0, 0.1365]]}}, "values": {"formation_energy_eV_per_atom": -1.26, "energy_above_hull_meV_per_atom": 90, "cohesive_energy_eV_per_atom": 5.39, "band_gap_eV": 0.0, "states_at_fermi_level_per_eV_per_atom": 0.61, "unenhanced_sommerfeld_coefficient_mJ_per_K2_per_mol_of_atoms": 1.43, "density_g_per_cm3": 4.44, "volume_Å3_per_atom": 17.21, "magnetic_order": "none", "dimensions_of_bonding": 3, "is_polar": false, "nearest_neighbours_Å": {"Sc–N": 2.16, "Sc–Ge": 2.79}, "neighbours": {"Sc1, Sc2 and Sc4": "2 N at 2.16 to 2.20 Å (179 to 180° apart), 8 Sc at 3.05 to 3.14 Å and 4 Ge at 2.90 to 3.08 Å", "Sc3": "1 N at 2.27 Å, 5 Ge (1 at 2.79 and 4 at 3.07 Å) and 4 Sc at 3.14 Å", "Ge1": "9 Sc (1 at 2.79, 4 at 2.90 and 4 at 3.07 Å)", "Ge2": "12 Sc (8 at 3.05 and 4 at 3.08 Å) [cuboctahedron]", "N1 and N2": "6 Sc at 2.16 to 2.27 Å [NSc₆ octahedron]"}, "lowest_mixture_of_other_formulas": [{"formula": "Sc5Ge3", "space_group": "P6_3/mcm", "share_of_atoms": 0.627, "formation_energy_eV_per_atom": -0.919, "structure_is_from": "the Materials Project"}, {"formula": "Sc6N5", "space_group": "C2/m", "share_of_atoms": 0.216, "formation_energy_eV_per_atom": -2.002, "structure_is_from": "Alexandria"}, {"formula": "ScN", "space_group": "Fm-3m", "share_of_atoms": 0.157, "formation_energy_eV_per_atom": -2.18, "structure_is_from": "the Materials Project"}], "energy_above_that_mixture_meV_per_atom": 90}, "notes_on_the_results": {"notes": ["DFT reaches this structure both by itself and after a learned potential has taken the relaxation's first steps. No distortion of lower symmetry was looked for, except any that an order of spins or orbitals brings, so the crystal may be unstable against one.", "No lower state came from starting with parallel or opposed spins."]}, "run_times": {"relaxation_and_ground_state": ["The learned potential PET-MAD, first guess at the structure, which DFT may not use (17 atoms): 12 s on 4 vCPUs (Intel Xeon).", "r²SCAN single point, 10 runs (17 atoms): from 12 s (128 k-points, light settings) to 35 s (128 k-points, spin-polarised, light settings) on 4 vCPUs (AMD EPYC), summing to 4.5 min.", "r²SCAN single point, 4 runs (spin-polarised, light settings): from 17 s (17 atoms, 128 k-points) to 47 s (34 atoms, 64 k-points) on 16 vCPUs (AMD EPYC), summing to 1.9 min.", "r²SCAN relaxation (17 atoms, 144 k-points, 5 steps): 11 s on 16 vCPUs (AMD EPYC).", "r²SCAN relaxation (17 atoms, 49 k-points, 5 steps): 21 s on 4 vCPUs (AMD EPYC).", "r²SCAN single point with band energies (17 atoms, 243 k-points, bands at 91 k-points): 17 s on 16 vCPUs (AMD EPYC).", "Together these used 59 vCPU-minutes."]}}